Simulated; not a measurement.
{"formula": "CaMoSiO5", "space_group": "C2/c", "property": "surface energy and band edges", "of": {"face": "(1 1 -1)", "termination": "half a plane of O, with half a plane of Mo at 0.85 Å, Ca at 1.25 Å, half a plane of O at 1.69 Å and O at 1.98 Å beneath it as cut"}, "method": {"name": "r²SCAN+U (U = 2.7 eV on Mo) on a slab", "program": "dft"}, "notes": ["The cut isn't flat, but goes round some atoms.", "In the slab, the orbitals that have a U started from the crystal's own filling. The free atoms were slightly shaken. The outer ions' other fillings weren't searched, and one may lie lower.", "The slab is bare and stoichiometric. A learned potential (PET-OMat) chose its cut and starting positions, from which r²SCAN+U relaxed it.", "The remaining notes are on the crystal's structure and ground state.", "The gap in r²SCAN+U may be too narrow, but a U on Mo or W can also open a gap in a crystal that is really a metal.", "r²SCAN+U can choose the wrong magnetic order, or give one to a crystal that really has none."], "caution": "Some of these results are doubtful; see the notes after them.", "values": {"surface_energy_J_per_m2": null, "ionisation_energy_eV": null, "electron_affinity_eV": null}, "structure": {"cell": {"a": 6.664, "b": 8.866, "c": 7.207, "beta": 114.07}, "sites": [["Ca", "4e", 0, 0.3335, 0.25], ["Mo", "4a", 0, 0, 0], ["Si", "4e", 0, 0.681, 0.25], ["O", "4e", 0, 0.0755, 0.25], ["O", "8f", 0.109, 0.2167, 0.6261], ["O", "8f", 0.1786, 0.4346, 0.9099]], "relaxed_in": "r²SCAN+U (U = 2.7 eV on Mo)", "starting_structure": "a calculated one from the Alexandria database", "slab": {"atoms": 96, "thickness_A": 14.6, "surface_cell": {"a": 7.56, "b": 11.09, "gamma": 107.2}}}, "ground_state": {"method": "r²SCAN+U", "program": "dft", "energy_above_hull_meV_per_atom": 18, "magnetic_order": "antiferromagnetic"}, "notes_on_the_results": {"notes": ["The slab, or the cell that it's set against, may not have kept the crystal's state of spins and orbitals. More than 3.5 Å below the face, neighbouring atoms move 0.6 Å against each other as the slab relaxes, so it may no longer be a piece of this crystal. So its figures are unreliable, and none is given as a value.", "The cut breaks 12.5 Ca–O (2.29 to 2.71 Å) and 7.5 Mo–O (1.92 to 2.12 Å) bonds per nm², besides 5.0 Ca–O (3.26 Å) contacts, for the two new faces together."], "on_the_method": {"known_error": "None applies, since it gives no value."}}, "run_times": {"this_property": ["The learned potential PET-OMat, first guess at the structure, which DFT may not use (32 atoms): 9 s on 4 vCPUs (AMD EPYC).", "The learned potential PET-OMat, screening and relaxations of candidate slabs, 4 runs: from 3.8 min (at most 96 atoms, 1 face) to 9.7 min (at most 200 atoms, 4 faces) on 16 vCPUs (AMD EPYC), summing to 27 min.", "r²SCAN+U relaxation in a fixed cell, 8 runs (spin-polarised): from 2.9 min (32 atoms, 84 k-points, 7 steps) to 22 min (96 atoms, 6 k-points, cell with vacuum, 22 steps) on 16 vCPUs (Intel Xeon), summing to 82 min.", "r²SCAN+U single point, 10 runs (spin-polarised): from 28 s (32 atoms, 84 k-points) to 7.4 min (96 atoms, 12 k-points, cell with vacuum) on 16 vCPUs (Intel Xeon), summing to 32 min.", "r²SCAN+U single point with band energies, 4 runs (spin-polarised): from 19 s (32 atoms, 24 k-points, bands at 1 k-point) to 21 min (128 atoms, 12 k-points, bands at 17 k-points, cell with vacuum) on 16 vCPUs (Intel Xeon), summing to 30 min.", "HSE06 single point with band energies, 2 runs (32 atoms, 24 k-points, bands at 5 k-points, spin-polarised): 81 s to 1.9 min each on 16 vCPUs (Intel Xeon).", "PBEsol+U single point, 2 runs (32 atoms, 8 k-points, spin-polarised): 16 to 17 s each on 4 vCPUs (AMD EPYC).", "PBEsol+U search for the lowest filling of the orbitals (32 atoms, 8 k-points, spin-polarised, light settings): 1.8 min on 4 vCPUs (AMD EPYC).", "HSE06 single point (64 atoms, 6 k-points, spin-polarised, cell with vacuum): 2.3 h on 16 vCPUs (Intel Xeon).", "HSE06 single point, unfinished (96 atoms, 6 k-points, spin-polarised, cell with vacuum): 5.0 h on 32 vCPUs (Intel Xeon).", "Together these used 243 vCPU-hours.", "These runs were for 3 cuts of its faces together."]}}